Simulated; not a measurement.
{"formula": "ZrCu", "space_group": "Pnma", "property": "orbital make-up of the electronic states", "method": {"name": "r²SCAN, with Löwdin's projections of the states", "program": "our DFT code", "known_error": "In our tests on 61 crystals, our DFT code and VASP agreed within 0.05 eV on a centre and 1 point on a share nine times in ten, but another choice of orbitals often changes a share by 10 to 60% of itself, and typically moves a centre by 0.1 eV, or by 0.3 for an early metal's d and 0.7 for a metal's p."}, "notes": ["Our DFT code projects the states on free atoms' orbitals, made orthogonal by Löwdin's method, and our own script averages over energy, so counts and shares are approximate.", "A shell's centre is the mean energy of the middle 80% of its filled states, over all its element's atoms, and its marks are the means around their 10% and 90% points. Its count includes its share of the bonds, so a formally empty shell has one too.", "Energies are from the Fermi level, and states are counted down to −12 eV, or −17 for Zr 4d. A shell may have gaps between its marks, so its centre is a mean and needn't be a level. Weight in a distant band can pull a mark far out, and the centre too.", "Densities of states are of both spins, and are converged to about 5%, except beside narrow peaks and in dips. Those at the Fermi level are averaged over about 0.1 eV, so beside a steep edge they take in its tail.", "The rest of the states lies in shells that aren't named, such as most elements' outer s, or in no orbital, as between the atoms. Most metals' empty p shells aren't projected on, so their neighbours' counts and shares take in part of that weight."], "values": {"filled_shells": {"Zr 4d": {"electrons_per_atom": 3.2, "centre_eV": -1.85, "lower_mark_eV": -4.5, "upper_mark_eV": -0.3}, "Cu 3d": {"electrons_per_atom": 9.6, "centre_eV": -3.6, "lower_mark_eV": -4.3, "upper_mark_eV": -2.8}}, "states_at_the_fermi_level_per_eV_per_atom": 0.6, "mean_states_per_eV_per_atom_in_ranges_from_the_fermi_level": {"−1.5 to 0 eV": 0.8, "−0.3 to 0 eV": 0.82, "0 to 0.3 eV": 0.87, "0 to 1.5 eV": 0.83}, "shares_at_the_fermi_level_percent": {"Zr 4d": 70, "Cu 3d": 10, "the rest": 20}, "states_at_the_fermi_level_per_eV_per_atom_of_its_element": {"Zr 4d": 0.83, "Cu 3d": 0.12}}, "structure": {"cell": {"a": 6.019, "b": 4.161, "c": 5.555}, "sites": [["Zr", "4c", 0.1614, 0.25, 0.1377], ["Cu", "4c", 0.0491, 0.25, 0.6265]], "relaxed_in": "r²SCAN", "starting_structure": "a calculated one from the Alexandria database"}, "ground_state": {"method": "r²SCAN", "program": "our DFT code", "energy_above_hull_meV_per_atom": 15, "magnetic_order": "none"}, "notes_on_the_results": {"notes": ["Within 1.5 eV of the Fermi level the density of states, per eV and atom and averaged over about 0.1 eV, is highest (1.22) at −0.40 eV. It stays above half of that from −1.28 to −0.08 eV. Within 1.5 eV of the Fermi level it is lowest (0.51) at −1.45 eV."]}, "run_times": {"this_property": ["Our DFT code, r²SCAN single point with density of states (8 atoms, 378 k-points, 2,112-point k-mesh for the density of states): 30 s on 16 vCPUs (Intel Xeon)."]}}